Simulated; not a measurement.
{"formula": "PbSe", "space_group": "Fm-3m", "property": "the optical frequencies, with the atoms that move in each", "method": {"name": "lattice dynamics at Γ, starting from the crystal as relaxed in AM05", "program": "VASP 6.6.1", "run_in": "AM05", "as_run": ["VASP calculated the vibrations at Γ from displacements in AM05, for the relaxed crystal."], "in_general": "The harmonic frequencies at the zone centre of the primitive cell are calculated in the ground state's own method and magnetic order, for a metal or an insulator. They leave out the longitudinal shift, anharmonicity and the rest of the zone, so they can't show that a crystal is stable. Against 15 or more crystals' measurements, r²SCAN's and HSE06's highest frequency was typically 2 or 3% off, more if soft. Our DFT code gives the force constants, or VASP the forces on displaced atoms, from which our own scripts take them. The scripts impose the crystal's symmetry and the acoustic sum rule, and find the modes."}, "notes": ["VASP calculated the vibrations at Γ from displacements in AM05, for the relaxed crystal."], "values": {"lowest_optical_vibration_at_Γ_in_cm⁻¹": 43, "highest_vibration_at_Γ_without_the_longitudinal_shift_in_cm⁻¹": 43}, "structure": {"cell": {"a": 6.116}, "sites": [["Pb", "4a", 0, 0, 0], ["Se", "4b", 0.5, 0.5, 0.5]], "relaxed_in": "AM05", "starting_structure": "a measured one from the Crystallography Open Database"}, "notes_on_the_results": {"notes": ["Optical vibrations at Γ in cm⁻¹: 43 (×3). Its kinetic energy is 72% Se and 28% Pb. In a polar crystal these are the transverse frequencies.", "Each element's frequency in cm⁻¹, if one of its atoms moved in every primitive cell, all in step, with the other atoms held, as a root mean square over sites and directions: Pb 22 and Se 36. The root mean square of all the frequencies at Γ, with the three acoustic ones as zero, is 30 cm⁻¹."]}, "run_times": {"this_calculation": ["VASP, AM05 forces in one displaced cell for Γ phonons, 4 runs (2 atoms): from 30 s (14×14×14 k-mesh) to 49 s (9×9×9 k-mesh) on 16 vCPUs, summing to 2.7 min."]}}